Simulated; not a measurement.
{"formula": "Sr3Au2Zn4", "space_group": "C2/m", "property": "plasma frequency and Fermi velocity", "method": {"name": "r²SCAN", "program": "The DFT code and BoltzTraP2 26.3.1", "known_error": "In our tests on 28 metals, its plasma frequencies missed the measured ones by 13% in the median and were mostly too high, most of all in the magnets Fe and FeSn, at 1.7 and 2.6 times the measured."}, "notes": ["BoltzTraP2 interpolated the bands from 1990 irreducible k-points. The sums over the Fermi surface are at 300 K, without spin–orbit coupling. The plasma frequency is Drude's, unscreened. All electrons are taken to have one mean free path λ, which isn't calculated. Correlations that make electrons heavier are left out."], "values": {"plasma_frequency_eV": 4.81, "rms_fermi_velocity_1e5_m_per_s": 5.99, "resistivity_times_mean_free_path_1e-16_ohm_m2": 14.3, "lowest_plasma_frequency_eV": 4.07, "highest_plasma_frequency_eV": 5.47, "resistivity_times_mean_free_path_along_best_axis_1e-16_ohm_m2": 11.2, "resistivity_times_mean_free_path_along_worst_axis_1e-16_ohm_m2": 18.9}, "structure": {"cell": {"a": 11.638, "b": 4.488, "c": 8.904, "beta": 104.36}, "sites": [["Sr", "2a", 0, 0, 0], ["Sr", "4i", 0.3297, 0, 0.3369], ["Au", "4i", 0.39, 0, 0.7254], ["Zn", "4i", 0.0499, 0, 0.3863], ["Zn", "4i", 0.2749, 0, 0.9457]], "relaxed_in": "r²SCAN", "starting_structure": "a calculated one from the Alexandria database"}, "ground_state": {"method": "r²SCAN", "program": "dft", "energy_above_hull_meV_per_atom": 16, "magnetic_order": "none"}, "notes_on_the_results": {"notes": ["The plasma frequency is 5.47 eV along b, 4.80 at 19° from c and 4.07 at 19° from the normal to the bc plane, with a root mean square of 4.81. On their own k-mesh, these sums have 0.62 states per eV and atom at the Fermi level.", "The resistivity times λ is 11.2 × 10⁻¹⁶ Ω m² along b, 14.7 at 22° from c and 18.9 at 6° from [101], with a harmonic mean of 14.3."]}, "run_times": {"this_property": ["r²SCAN single point with band energies, 8 runs (9 atoms, 200 k-points): from 11 s (bands at 264 k-points) to 29 s (bands at 320 k-points) on 16 vCPUs (AMD EPYC), summing to 2.9 min.", "BoltzTraP2, band interpolation and Boltzmann transport, 4 runs (9 atoms): from 7 s (7 bands, 112 irreducible k-points) to 22 s (8 bands, 1,990 irreducible k-points) on 4 vCPUs (Intel Xeon), summing to 54 s.", "Together these used 49 vCPU-minutes."]}}